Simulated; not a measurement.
{"formula": "Sm3AuO6", "space_group": "P-1", "property": "relaxed structure and formation energy", "method": {"name": "r²SCAN", "program": "our DFT code", "known_error": "On compounds of trivalent lanthanides with 4f in the core in our tests, it missed measured volumes by 1.5% and five formation enthalpies by 0.1 eV per atom on average. Its competing phases and elements may have used any of our builds. Put on one zero, their energies agreed within 0.13 meV per atom in nine of ten, but about one magnetic run in fifty ended in another state."}, "notes": ["The values with spin–orbit coupling rest on a further run, with no atom moved. All the others leave it out.", "The hull is built from a list of measured and predicted phases of these elements, in the same method. Most of those were relaxed by a learned potential and then loosely by DFT, which in a few left the potential's cell as it was.", "A label such as Sm1 counts that element's sites, in the structure's order.", "The formation energy is relative to rhombohedral Sm, fcc Au and O₂ molecules.", "Our list of phases has no other structure of this formula, so none was compared.", "Sm is calculated as trivalent, with its 4f electrons held in the core, so their moment and levels are left out. Its PAW file is pslibrary's, regenerated with an added f projector that was set by agreement with VASP.", "Holding 4f in the core leaves false steps in formation energy from one lanthanide to the next. In our tests against measurement, and relative to La₂O₃, the sesquioxides in plain r²SCAN are bound too weakly by 0.4 eV for each Pr, 0.25 for Nd and 0.1 for Sm, and too strongly by up to 0.1 for Tb to Er and 0.2 for Tm. Gd's and Lu's, with 4f in the valence, are 0.15 and 0.2 too weak on that scale. The steps are smaller in alloys. The energy above the hull mostly cancels these steps. A frozen 4f shell overstates the lanthanides' contraction. In our r²SCAN tests against measured cells, insulators' volumes were typically 2% too large with Pr or Nd and 1 to 2% too small with Dy to Tm, against 0.5% too large with Y, La or Lu. Sm's empty 4f level may really lie below the conduction band, and narrow the gap.", "The gap in r²SCAN is usually too narrow, unless a real 4f level lies inside it.", "Its values with spin–orbit coupling are our DFT code's without it, plus the changes that VASP finds in r²SCAN, since our DFT code can't add it with our PAW files that hold 4f electrons in the core."], "caution": "Some of these results are doubtful; see the notes after them.", "structure": {"cell": {"a": 3.727, "b": 5.629, "c": 7.073, "alpha": 90.74, "beta": 103.02, "gamma": 91.11}, "sites": [["Sm", "1a", 0, 0, 0], ["Sm", "2i", 0.3896, 0.471, 0.7335], ["Au", "1b", 0, 0, 0.5], ["O", "2i", 0.1293, 0.7923, 0.2954], ["O", "2i", 0.1555, 0.3003, 0.3835], ["O", "2i", 0.4834, 0.7443, 0.9792]], "relaxed_in": "r²SCAN", "before_relaxation": {"source": "a measured one from the Crystallography Open Database", "space_group": "P-1", "cell": {"a": 3.727, "b": 5.631, "c": 7.073, "alpha": 90.93, "beta": 102.98, "gamma": 90.82}, "sites": [["Sm", "1a", 0, 0, 0], ["Sm", "2i", 0.3886, 0.4763, 0.7362], ["Au", "1b", 0, 0, 0.5], ["O", "2i", 0.13, 0.797, 0.293], ["O", "2i", 0.162, 0.303, 0.385], ["O", "2i", 0.484, 0.741, 0.978]]}}, "values": {"formation_energy_eV_per_atom": -2.925, "energy_above_hull_meV_per_atom": 0, "band_gap_eV": 2.25, "gap_is_direct": false, "least_direct_gap_eV": 2.28, "density_g_per_cm3": 8.55, "volume_Å3_per_atom": 14.45, "magnetic_order_without_4f_moments": "none", "formation_energy_with_spin_orbit_eV_per_atom": -2.921, "band_gap_with_spin_orbit_eV": 2.21, "least_direct_gap_with_spin_orbit_eV": 2.28, "dimensions_of_bonding": 3, "is_polar": false, "nearest_neighbours_Å": {"Au–O": 2.0, "Sm–O": 2.27}, "neighbours": {"Sm1": "8 O (4 at 2.36, 2 at 2.37 and 2 at 3.11 Å)", "Sm2": "7 O at 2.27 to 2.60 Å", "Au": "4 O (2 at 2.00 and 2 at 2.02 Å) [AuO₄ square]", "O1": "1 Au at 2.00 Å and 3 Sm (1 at 2.37, 1 at 2.38 and 1 at 2.39 Å)", "O2": "1 Au at 2.02 Å and 4 Sm (3 at 2.41 to 2.60 and 1 at 3.11 Å)", "O3": "4 Sm (1 at 2.27, 1 at 2.34 and 2 at 2.36 Å)"}, "shortest_distances_of_other_pairs_Å": {"Sm–Au": 3.24, "Sm–Sm": 3.6, "Au–Au": 3.73}, "lowest_mixture_of_other_formulas": [{"formula": "Sm4Au2O9", "space_group": "Pbcn", "share_of_atoms": 0.75, "formation_energy_eV_per_atom": -2.642, "structure_is_from": "the Materials Project"}, {"formula": "Sm2O3", "space_group": "Ia-3", "share_of_atoms": 0.25, "formation_energy_eV_per_atom": -3.729, "structure_is_from": "the Materials Project"}], "energy_above_that_mixture_meV_per_atom": -11}, "measured": ["Measured at an unlisted temperature: a = 3.727 Å, b = 5.631 Å, c = 7.073 Å, α = 90.93°, β = 102.98° and γ = 90.82° (Figulla-Kroschel et al., Zeitschrift für anorganische und allgemeine Chemie, 2001; COD 1510265). The relaxed volume is 0.1% smaller. In the measured cell, the relaxed fractional coordinates put every atom within 0.04 Å of its measured place.", "Measured: volume 14.46 Å³/atom (diffraction)."], "notes_on_the_results": {"notes": ["A learned potential took the relaxation's first steps, and DFT finished it. Its relaxation looked for no distortion of lower symmetry, except any that an order of spins or orbitals brings. A separate calculation of its harmonic phonons, in the same method, gave an imaginary mode. That may mean that the crystal would distort at 0 K. These values are for the structure as given.", "Through its 8 O, Sm1 shares edges with 10 Sm and 2 Au, and corners with 2 Sm. Through its 7 O, Sm2 shares edges with 9 Sm and 1 Au, and corners with 1 Sm and 3 Au. Through its 4 O, Au shares edges with 4 Sm, and corners with 6 Sm.", "The relaxed crystal is itself among the listed phases, one from the Materials Project, and the Materials Project or the COD lists a sample in its space group.", "No moments survive from a start with parallel spins.", "The band gap is indirect, from the zone-boundary point k = (0, 0.5, −0.5) to the zone-boundary point k = (0, 0.5, 0). The least direct gap lies at the zone-boundary point k = (0, 0.5, −0.5). Here k is in the reciprocal axes of the conventional cell.", "In VASP's r²SCAN, the gap with spin–orbit coupling is 2.19 eV, against 2.23 eV without it."]}, "run_times": {"relaxation_and_ground_state": ["Our DFT code, r²SCAN single point (10 atoms, 72 k-points, spin-polarised): 14 s on 4 vCPUs (AMD EPYC).", "Our DFT code, r²SCAN single point (10 atoms, 288 k-points): 9 s on 16 vCPUs (AMD EPYC).", "Our DFT code, r²SCAN relaxation (10 atoms, 72 k-points, 6 steps): 7 s on 16 vCPUs (AMD EPYC).", "Our DFT code, r²SCAN single point with band energies (10 atoms, 72 k-points, bands at 208 k-points): 8 s on 16 vCPUs (AMD EPYC).", "Our DFT code, r²SCAN single point with band energies, 2 runs (10 atoms, 72 k-points): 11 s (bands at 36 k-points) and 11 s (bands at 15 k-points) on 4 vCPUs (AMD EPYC)."]}}